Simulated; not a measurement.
{"formula": "Cd2SnSiP4", "space_group": "I-4", "property": "Seebeck coefficient against doping and temperature", "of": {"carriers": "electrons"}, "method": {"name": "Boltzmann equation at a constant relaxation time, on r²SCAN's bands with spin–orbit coupling", "program": "The DFT code and BoltzTraP2 26.3.1"}, "notes": ["BoltzTraP2 interpolated the bands from 360 k-points that symmetry leaves distinct, and misses further points near the edges by about 1 meV.", "Each mass is that of one parabolic band with as many electrons and the same conductivity or Seebeck coefficient.", "The values without an axis are for grains of all orientations side by side.", "While one sign of carrier conducts, the coefficient depends on how the relaxation time changes with energy, and not on its length. The second set of values has scattering in proportion to the density of states, which in doped crystals missed measurements by more, nearly always falling short, and sometimes had the wrong sign.", "Doping only moves the Fermi level in the static crystal's bands, which is crude at 10²¹ per cm³. Phonon drag and polarons are left out, and whether the crystal can be so doped or so heated isn't calculated.", "The remaining notes are on the crystal's structure and ground state.", "The gap in r²SCAN is typically 20 to 30% too narrow, by our tests."], "caution": "Some of these results are doubtful; see the notes after them.", "values": {"net_doping_per_cm3": [1e+18, 1e+19, 1e+20, 1e+21], "seebeck_coefficient_microvolt_per_K": {"300 K": [-277, -144, -79, -41], "600 K": [-458, -282, -160, -81], "900 K": [-584, -392, -231, -116]}, "seebeck_coefficient_with_scattering_by_density_of_states_microvolt_per_K": {"300 K": [-192, -33, -6, 0], "600 K": [-308, -127, -18, 6], "900 K": [-406, -215, -61, 6]}, "seebeck_coefficient_by_axis_microvolt_per_K": {"a": {"300 K": [-278, -142, -78, -40], "600 K": [-454, -278, -156, -81], "900 K": [-578, -387, -226, -115]}, "c": {"300 K": [-276, -150, -84, -43], "600 K": [-470, -294, -172, -83], "900 K": [-598, -406, -242, -117]}}, "conductivity_over_relaxation_time_1e18_per_ohm_m_s": {"300 K": [0.17, 1.4, 9.8, 55], "600 K": [0.12, 1.1, 8.5, 50], "900 K": [0.083, 0.81, 6.9, 45]}, "conductivity_over_relaxation_time_by_axis_1e18_per_ohm_m_s": {"a": {"300 K": [0.19, 1.6, 11, 56], "600 K": [0.13, 1.2, 9.2, 52], "900 K": [0.09, 0.88, 7.4, 46]}, "c": {"300 K": [0.12, 1.0, 7.9, 52], "600 K": [0.092, 0.86, 7.1, 47], "900 K": [0.068, 0.67, 5.9, 41]}}, "undoped_seebeck_coefficient_microvolt_per_K": {"900 K": -390}, "undoped_seebeck_coefficient_with_scattering_by_density_of_states_microvolt_per_K": {"900 K": -830}, "undoped_seebeck_coefficient_by_axis_microvolt_per_K": {"a": {"900 K": -446}, "c": {"900 K": -262}}, "undoped_conductivity_over_relaxation_time_1e18_per_ohm_m_s": {"900 K": 0.00047}, "undoped_conductivity_over_relaxation_time_by_axis_1e18_per_ohm_m_s": {"a": {"900 K": 0.00049}, "c": {"900 K": 0.00042}}, "undoped_carriers_of_each_sign_per_cm3": {"900 K": 4000000000000000.0}, "fermi_level_above_the_conduction_band_bottom_eV": {"300 K": [-0.01, 0.08, 0.22, 0.42], "600 K": [-0.11, 0.02, 0.18, 0.4], "900 K": [-0.26, -0.08, 0.11, 0.37]}, "conductivity_mass_in_electron_masses": {"300 K": [0.17, 0.2, 0.29, 0.52], "600 K": [0.24, 0.25, 0.33, 0.56], "900 K": [0.34, 0.35, 0.41, 0.63]}, "seebeck_mass_in_electron_masses": {"300 K": [0.18, 0.27, 0.59, 1.4], "600 K": [0.38, 0.44, 0.73, 1.4], "900 K": [0.67, 0.7, 0.9, 1.4]}, "highest_power_factor_over_relaxation_time_1e10_W_per_m_K2_s": {"300 K": 10, "600 K": 34, "900 K": 60}, "doping_at_that_power_factor_per_cm3": {"300 K": 5e+20, "600 K": 7e+20, "900 K": 9e+20}, "seebeck_coefficient_at_that_power_factor_microvolt_per_K": {"300 K": -56, "600 K": -91, "900 K": -121}, "with_a_coefficient_of_at_least_100_microvolt_per_K": {"highest_power_factor_over_relaxation_time_1e10_W_per_m_K2_s": {"300 K": 5.3, "600 K": 33}, "doping_at_that_power_factor_per_cm3": {"300 K": 5e+19, "600 K": 6e+20}, "seebeck_coefficient_at_that_power_factor_microvolt_per_K": {"300 K": -100, "600 K": -100}}, "gap_of_these_bands_eV": 1.57}, "structure": {"cell": {"a": 5.81, "c": 11.054}, "sites": [["Cd", "2a", 0, 0, 0], ["Cd", "2c", 0, 0.5, 0.25], ["Sn", "2b", 0, 0, 0.5], ["Si", "2d", 0, 0.5, 0.75], ["P", "8g", 0.2231, 0.2709, 0.6338]], "relaxed_in": "r²SCAN", "starting_structure": "a calculated one, made by putting other elements into a structure from the Materials Project or the Crystallography Open Database and relaxing it with the learned potential PET-OMat"}, "ground_state": {"method": "r²SCAN", "program": "dft", "energy_above_hull_meV_per_atom": 4, "magnetic_order": "none"}, "notes_on_the_results": {"notes": ["The bands have a gap of 1.57 eV, against a gap of 1.58 eV without spin–orbit coupling.", "Within 0.3 eV of their bottom, the conduction bands have minima at Γ (one valley), at the zone-boundary point k = (0.5, 0.5, 0) (2 valleys, 0.11 eV higher) and at the zone-boundary point k = (0, 0, 1) (one valley, 0.27 eV higher). Here k is in the reciprocal axes of the conventional cell. Valleys with a barrier of under 15 meV between them count as one.", "The undoped values hang on the gap, and the coefficient above all on the assumption that electrons and holes have the same relaxation time. At 900 K they hold only for a perfect crystal, since a real one's defects can outnumber so few carriers. At 900 K the coefficient can be tens of μV/K off, since the sums count no state over 18 kT from the Fermi level. At 300 and 600 K the gap is too wide for the sums to give them.", "The highest power factor is sought among the dopings of 10¹⁷ to 10²¹ per cm³ that give the coefficient the carriers' own sign, and leave the Fermi level within 0.5 eV of the gap. At 300 and 600 K its coefficient is under 100 μV/K in size, so the carriers' own conduction of heat would leave a poor thermoelectric."], "on_the_method": {"known_error": "In our only tests with gaps over 1 eV in r²SCAN, on three oxides and TiCoSb, whose gaps reach 2.2 eV, it fell short of all 14 measured coefficients, typically by a third."}}, "run_times": {"this_property": ["r²SCAN+SOC single point with band energies, 4 runs (8 atoms, 4×4×4 k-mesh): from 10 s (bands at 24 k-points) to 38 s (bands at 204 k-points) on 16 vCPUs (AMD EPYC), summing to 95 s.", "BoltzTraP2, band interpolation and Boltzmann transport (8 atoms, 16 bands, 360 irreducible k-points): 22 s on 4 vCPUs (AMD EPYC).", "BoltzTraP2, band interpolation and search for valleys (8 atoms, 16 bands, 360 irreducible k-points): 20 s on 4 vCPUs (AMD EPYC).", "Together these used 28 vCPU-minutes."]}}